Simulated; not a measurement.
{"formula": "Na2MnSe2S", "space_group": "C2/m", "property": "relaxed structure and formation energy", "method": {"name": "r²SCAN", "program": "dft", "known_error": "On compounds other than oxides and halides in our tests, it missed measured formation enthalpies by 0.06 eV per atom and volumes by 1.6% on average. Its competing phases and elements may have used any of our builds. Put on one zero, their energies agreed within 0.13 meV per atom in nine of ten, but about one magnetic run in fifty ended in another state."}, "notes": ["A learned potential took the relaxation's first steps, and DFT finished it. No distortion of lower symmetry was looked for, except any that an order of spins or orbitals brings, so the crystal may be unstable against one.", "The hull is built from a list of measured and predicted phases of these elements, in the same method. Most of those were relaxed by a learned potential and then loosely by DFT, which in a few left the potential's cell as it was.", "In our tests the cohesive energies of 22 transition metals missed by 0.4 eV per atom on average, and a compound carries its elements' errors in proportion.", "A label such as Na1 counts that element's sites, in the structure's order.", "Our list of phases has no other structure of this formula, so none was compared.", "Its gap is called direct or indirect in the zone of the magnetic cell, which is twice as large as the crystal's primitive cell and folds its bands.", "r²SCAN can choose the wrong magnetic order, or give one to a crystal that really has none."], "caution": "Some of these results are doubtful; see the notes after them.", "values": {"formation_energy_eV_per_atom": -1.02, "energy_above_hull_meV_per_atom": 30, "cohesive_energy_eV_per_atom": 3.25, "band_gap_eV": 0.69, "gap_is_direct": false, "least_direct_gap_eV": 0.74, "density_g_per_cm3": 3.88, "volume_Å3_per_atom": 20.78, "magnetic_order": "antiferromagnetic", "kind_of_order_is_decided_in_this_method": true, "net_moment_μB_per_formula_unit": 0.0, "dimensions_of_bonding": 3, "is_polar": false, "nearest_neighbours_Å": {"Mn–S": 2.39, "Mn–Se": 2.52, "Na–S": 2.75, "Na–Se": 2.84}, "neighbours": {"Na1": "2 S at 2.75 Å (180° apart) and 4 Se at 3.05 Å [NaS₂Se₄ octahedron, angles 76 to 104°]", "Na2": "4 Se at 2.85 Å and 2 S at 2.85 Å [NaSe₄S₂ octahedron, angles 81 to 99°]", "Na3": "4 Se (2 at 2.84 and 2 at 3.09 Å) and 2 S at 2.93 Å [NaSe₄S₂ octahedron, angles 74 to 111°]", "Mn": "2 S at 2.39 Å and 4 Se at 2.52 Å [MnS₂Se₄ octahedron, angles 79 to 98°]", "Se": "2 Mn at 2.52 Å (101° apart) and 4 Na at 2.84 to 3.09 Å", "S": "2 Mn at 2.39 Å (99° apart) and 4 Na (1 at 2.75, 1 at 2.85 and 2 at 2.93 Å)"}, "shortest_distances_of_other_pairs_Å": {"Na–Na": 3.33, "Mn–Mn": 3.63, "Na–Mn": 3.77}, "lowest_mixture_of_other_formulas": [{"formula": "Na2Se2", "space_group": "P6_3/mmc", "share_of_atoms": 0.333, "formation_energy_eV_per_atom": -0.997, "structure_is_from": "the Materials Project"}, {"formula": "NaMnS2", "space_group": "Pmn2_1", "share_of_atoms": 0.333, "formation_energy_eV_per_atom": -1.146, "structure_is_by_analogy": true}, {"formula": "NaMnSe2", "space_group": "R-3m", "share_of_atoms": 0.333, "formation_energy_eV_per_atom": -1.007, "structure_is_by_analogy": true}], "energy_above_that_mixture_meV_per_atom": 30}, "structure": {"cell": {"a": 6.617, "b": 11.357, "c": 7.004, "beta": 108.69}, "sites": [["Na", "2a", 0, 0, 0], ["Na", "2d", 0, 0.5, 0.5], ["Na", "4g", 0, 0.3536, 0], ["Mn", "4h", 0, 0.1599, 0.5], ["Se", "8j", 0.2422, 0.1905, 0.2907], ["S", "4i", 0.1886, 0, 0.7028]], "relaxed_in": "r²SCAN", "before_relaxation": {"source": "a calculated one from the Open Quantum Materials Database", "space_group": "C2/m", "cell": {"a": 6.604, "b": 11.39, "c": 7.037, "beta": 108.66}, "sites": [["Na", "2a", 0, 0, 0], ["Na", "2d", 0, 0.5, 0.5], ["Na", "4g", 0, 0.3525, 0], ["Mn", "4h", 0, 0.1587, 0.5], ["Se", "8j", 0.2421, 0.1906, 0.2927], ["S", "4i", 0.1889, 0, 0.7027]]}}, "notes_on_the_results": {"notes": ["Through their 4 Se and 2 S, Na1 and Na3 each share edges with 8 Na and 4 Mn, and corners with 2 Na (Na–S/Se–Na 162 to 166°) and 4 Mn. Through its 4 Se and 2 S, Na2 shares edges with 6 Na and 6 Mn, and corners with 6 Na (Na–S/Se–Na 162 to 166°). Through its 4 Se and 2 S, Mn shares edges with 9 Na and 3 Mn, and corners with 6 Na.", "The formation energy is relative to bcc Na, antiferromagnetic δ-Mn (lower in r²SCAN than its usual form), trigonal Se and orthorhombic S₈.", "Without a U, the gap in r²SCAN of a compound with moments on an open d shell can be several times too narrow."]}, "run_times": {"relaxation_and_ground_state": ["The learned potential PET-OMat, first guess at the structure, which DFT may not use (12 atoms): 9 s on 4 vCPUs (AMD EPYC).", "r²SCAN single point, 4 runs (12 atoms, spin-polarised): from 21 s (60 k-points, light settings) to 31 s (4×4×4 k-mesh, light settings) on 4 vCPUs (Intel Xeon), summing to 1.8 min.", "r²SCAN single point, 13 runs (spin-polarised): from 8 s (24 atoms, 32 k-points, light settings) to 36 s (12 atoms, 192 k-points) on 16 vCPUs, summing to 3.8 min.", "r²SCAN relaxation, 2 runs (spin-polarised): 16 s (24 atoms, 45 k-points, 5 steps) and 25 s (12 atoms, 84 k-points, 6 steps) on 16 vCPUs.", "r²SCAN single point with band energies, 3 runs (24 atoms, 96 k-points, spin-polarised): from 24 s (bands at 10 k-points) to 62 s (bands at 78 k-points) on 16 vCPUs (Intel Xeon), summing to 2.3 min.", "Together these used 1.9 vCPU-hours."]}}